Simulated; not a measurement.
{"formula": "Ac2Al3Si", "space_group": "Pmm2", "property": "relaxed structure and formation energy", "method": {"name": "r²SCAN", "program": "dft", "known_error": "On alloys and other crystals with few anions or none in our tests, it missed measured formation enthalpies by 0.05 eV per atom and volumes by 1.5% on average."}, "notes": ["A learned potential took the relaxation's first steps, and DFT finished it. No distortion of lower symmetry was looked for, except any that an order of spins or orbitals brings, so the crystal may be unstable against one.", "The values with spin–orbit coupling rest on a further run, with no atom moved. All the others leave it out.", "The hull is built from a list of measured and predicted phases of these elements, in the same method. Most of those were relaxed by a learned potential and then loosely by DFT, which in a few left the potential's cell as it was.", "The states at the Fermi level are averaged over about 0.1 eV.", "A label such as Ac1 counts that element's sites, in the structure's order.", "The formation energy is relative to fcc Ac, fcc Al and diamond Si.", "Our list of phases has no other structure of this formula, so none was compared.", "Actinium has no stable isotope, so this crystal is radioactive."], "structure": {"cell": {"a": 4.407, "b": 4.746, "c": 7.622}, "sites": [["Ac", "1a", 0, 0, 0], ["Ac", "1c", 0.5, 0, 0.4877], ["Al", "1b", 0, 0.5, 0.3247], ["Al", "1b", 0, 0.5, 0.6637], ["Al", "1d", 0.5, 0.5, 0.8317], ["Si", "1d", 0.5, 0.5, 0.1592]], "relaxed_in": "r²SCAN", "before_relaxation": {"source": "a calculated one from the Alexandria database", "space_group": "Pmm2", "cell": {"a": 4.415, "b": 4.688, "c": 7.638}, "sites": [["Ac", "1a", 0, 0, 0], ["Ac", "1c", 0.5, 0, 0.4871], ["Al", "1b", 0, 0.5, 0.3249], ["Al", "1b", 0, 0.5, 0.663], ["Al", "1d", 0.5, 0.5, 0.8312], ["Si", "1d", 0.5, 0.5, 0.159]]}}, "values": {"formation_energy_eV_per_atom": -0.569, "energy_above_hull_meV_per_atom": 0, "cohesive_energy_eV_per_atom": 4.32, "band_gap_eV": 0.0, "states_at_fermi_level_per_eV_per_atom": 0.38, "unenhanced_sommerfeld_coefficient_mJ_per_K2_per_mol_of_atoms": 0.9, "density_g_per_cm3": 5.87, "volume_Å3_per_atom": 26.57, "magnetic_order": "none", "formation_energy_with_spin_orbit_eV_per_atom": -0.569, "band_gap_with_spin_orbit_eV": 0.0, "states_at_fermi_level_with_spin_orbit_per_eV_per_atom": 0.39, "dimensions_of_bonding": 3, "is_polar": true, "nearest_neighbours_Å": {"Al–Si": 2.5, "Al–Al": 2.55, "Ac–Al": 3.43, "Ac–Si": 3.45}, "neighbours": {"Ac1": "8 Al (2 at 3.43, 4 at 3.48 and 2 at 3.49 Å) and 4 Si at 3.46 Å", "Ac2": "2 Si at 3.45 Å and 10 Al (4 at 3.47, 4 at 3.51 and 2 at 3.54 Å)", "Al1": "2 Si at 2.54 Å, 1 Al at 2.58 Å and 6 Ac (2 at 3.43 and 4 at 3.47 Å)", "Al2": "3 Al (2 at 2.55 and 1 at 2.58 Å) and 6 Ac (2 at 3.49 and 4 at 3.51 Å)", "Al3": "1 Si at 2.50 Å, 2 Al at 2.55 Å and 6 Ac (4 at 3.48 and 2 at 3.54 Å)", "Si": "3 Al (1 at 2.50 and 2 at 2.54 Å) and 6 Ac (2 at 3.45 and 4 at 3.46 Å)"}, "lowest_mixture_of_other_formulas": [{"formula": "Ac3Al4Si2", "space_group": "C2/m", "share_of_atoms": 0.75, "formation_energy_eV_per_atom": -0.593, "structure_is_from": "Alexandria"}, {"formula": "AcAl2", "space_group": "P6/mmm", "share_of_atoms": 0.25, "formation_energy_eV_per_atom": -0.469, "structure_is_by_analogy": true}], "energy_above_that_mixture_meV_per_atom": -7}, "notes_on_the_results": {"notes": ["The relaxed crystal is itself among the listed phases, one from Alexandria.", "No lower state came from starting with parallel or opposed spins."]}, "run_times": {"relaxation_and_ground_state": ["The learned potential PET-MAD, first guess at the structure, which DFT may not use (6 atoms): 16 s on 4 vCPUs (AMD EPYC).", "r²SCAN single point, 12 runs: from 11 s (6 atoms, 192 k-points, light settings) to 83 s (12 atoms, 96 k-points, spin-polarised, light settings) on 4 vCPUs, summing to 7.9 min.", "r²SCAN relaxation, 2 runs (6 atoms): 61 s (252 k-points, 5 steps) and 1.7 min (560 k-points, 4 steps) on 4 vCPUs (Intel Xeon).", "r²SCAN single point with band energies (6 atoms, 280 k-points, bands at 264 k-points): 84 s on 4 vCPUs (Intel Xeon Platinum 8488C).", "r²SCAN single point with density of states (6 atoms, 120 k-points, 960-point k-mesh for the density of states): 17 s on 4 vCPUs (AMD EPYC 9R45).", "r²SCAN+SOC single point with density of states (6 atoms, 120 k-points, 960-point k-mesh for the density of states): 9.5 min on 4 vCPUs (AMD EPYC 7R43).", "Together these used 88 vCPU-minutes."]}}